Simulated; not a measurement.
{"molecule": "CoBr2", "what": "The cross section and rate for the ionisation of cobalt dibromide by electrons, with its polarisability, in the gas", "formula": "Br2Co", "about": "Each species is calculated as one molecule in vacuum, in its lowest form found. Molecules are chosen to fill series, and some have never been made.", "series": ["The ions of MBr2, in the gas", "The ions of CoX2, in the gas", "The ions of CoCl₂₋ₙBrₙ, in the gas", "The ions of CoBrₙ, in the gas"], "method": {"structure": "The lowest form found of the neutral, a quartet, from starts that the learned potential OrbMol-v2 proposed. It was relaxed in ωB97X-D3(BJ), in PySCF.", "cross_section": "The binary-encounter-Bethe (BEB) model of Kim and Rudd (Phys. Rev. A 50, 3954), a formula with no fitted constant, on the binding and kinetic energies of Hartree–Fock orbitals from PySCF 2.15.1. Those are in def2-TZVP. The level with the largest share (52%) of the orbital that ωB97X-D3(BJ)'s ion lacks is moved to ωB97M-V's vertical ionisation energy, as is any that lies above that, and the others keep Hartree–Fock's energies, which are often too deep. The rates depend strongly on those levels, so they're rougher than the peak. It's the total over all the ions that a collision gives, but leaves out excitation followed by autoionisation. Orbitals of like energies are listed together. Atoms beyond Ne have that basis uncontracted, and SBKJC core potentials, after Huo and Kim (Chem. Phys. Lett. 319, 576). Ionisation from those cores is left out.", "on_G₀W₀'s_levels": "The same sum, on ωB97X-D3(BJ)'s orbitals in that basis, with their binding energies from PySCF's G₀W₀ (density-fitted, by analytic continuation), and with no level moved. Each estimates a band of the photoelectron spectrum, without spin–orbit coupling, though beyond about 20 eV a real band often breaks up into satellites. Levels that DFT puts deeper than 40 eV only keep DFT's energies, and are marked so. A level's make-up is Löwdin's, in the free atoms' orbitals. Each spin has levels of its own, which only roughly stand for the ion's multiplets.", "dipole_and_polarisability": "ωB97M-V without its VV10 term, in PySCF, with all electrons in x2c-TZVPPall and diffuse functions. The polarisability is the electronic part alone, from the dipole in small static fields."}, "checks_against_measurements": ["On 1 measured peak cross section of a transition metal's compound, BEB on Hartree–Fock's levels is off by 0.30 Å² (2.0%), but that is too few to judge. BEB on G₀W₀'s levels is off by 9.7%.", "The rates, and the cross sections away from the peak, aren't checked.", "On 23 measured first photoelectron bands of transition metals' compounds (mostly closed shells), G₀W₀ is off by a mean of 0.25 eV (2.6%) and at most 0.7 eV, which passes the limit of 5% that was set beforehand. Their deeper levels aren't checked.", "On 16 measured polarisabilities (of hydrides, halides, three metallocenes and OsO4), ωB97M-V is off by a mean of 0.31 Å³ (3.6%), which passes the limit of 6% that was set beforehand, as do its trends. It had no case like this one, so this counts as unchecked."], "vertical_ionisation_energy_eV": {"ωB97M-V": 10.51, "PBE0-D3(BJ)": 10.01, "r²SCAN-D4": 9.56, "B2GP-PLYP-D3(BJ)": 10.08, "CCSD(T)": 10.22}, "Hartree–Fock_orbitals_[binding_eV,kinetic_eV,electrons]": [[11.3, 23.5, 2], [11.6, 18.8, 2], [11.7, 17.0, 4], [12.4, 20.6, 2], [12.7, 47.3, 1], [13.2, 31.5, 1], [17.5, 168.8, 1, "moved to the ionisation energy"], [17.6, 213.4, 1], [20.4, 197.3, 1], [20.6, 224.3, 1], [22.0, 224.2, 3], [27.7, 13.9, 2], [28.0, 16.3, 1], [28.2, 19.6, 1], [79.5, 114.1, 3], [89.7, 116.5, 3], [123.6, 60.2, 1], [132.1, 61.0, 1]], "BEB_cross_section_Å²": {"12 eV": 0.211, "15 eV": 2.1, "20 eV": 4.82, "30 eV": 8.02, "50 eV": 10.3, "70 eV": 10.6, "100 eV": 10.1, "200 eV": 7.96, "500 eV": 4.75, "1000 eV": 2.93}, "its_peak": {"eV": 66, "Å²": 10.6}, "BEB_rate_coefficient_for_Maxwellian_electrons_m³_per_s": {"kT = 2 eV": {"value": 2.6e-16, "with_the_methods'_highest_and_lowest_ionisation_energies": [2.6e-16, 2.7e-16]}, "kT = 3 eV": {"value": 2.4e-15, "with_the_methods'_highest_and_lowest_ionisation_energies": [2.4e-15, 2.5e-15]}, "kT = 5 eV": {"value": 1.6e-14, "with_the_methods'_highest_and_lowest_ionisation_energies": [1.6e-14, 1.7e-14]}, "kT = 10 eV": {"value": 8.2e-14, "with_the_methods'_highest_and_lowest_ionisation_energies": [8.2e-14, 8.3e-14]}}, "on_G₀W₀'s_levels": {"G₀W₀_levels_[binding_eV,kinetic_eV,electrons,make-up]": [[10.9, 33.8, 2, "96% Br 4p"], [11.1, 17.2, 2, "98% Br 4p"], [11.1, 98.8, 1, "38% Co 3d, 38% Br 4p"], [11.3, 31.5, 1, "87% Br 4p"], [11.3, 36.6, 1, "83% Br 4p"], [11.4, 17.4, 2, "99% Br 4p"], [12.0, 21.0, 2, "97% Br 4p"], [12.1, 67.3, 1, "53% Br 4p, 24% Co 4s"], [12.6, 214.8, 1, "100% Co 3d"], [13.9, 108.3, 1, "51% Co 3d, 42% Br 4p"], [14.6, 223.1, 1, "100% Co 3d"], [15.1, 159.1, 1, "73% Co 3d, 22% Br 4p"], [15.5, 215.9, 3, "97% Co 3d"], [24.0, 14.7, 3, "95% Br 4s"], [24.3, 16.1, 1, "87% Br 4s"], [70.1, 114.0, 3, "100% Co 3p", "DFT's"], [74.5, 115.6, 3, "100% Co 3p", "DFT's"], [108.4, 60.0, 1, "99% Co 3s", "DFT's"], [112.5, 60.6, 1, "99% Co 3s", "DFT's"]], "BEB_cross_section_Å²": {"12 eV": 0.407, "15 eV": 2.32, "20 eV": 5.09, "30 eV": 8.47, "50 eV": 11.0, "70 eV": 11.3, "100 eV": 10.9, "200 eV": 8.74, "500 eV": 5.29, "1000 eV": 3.27}, "its_peak": {"eV": 68, "Å²": 11.3}, "BEB_rate_coefficient_for_Maxwellian_electrons_m³_per_s": {"kT = 2 eV": 3.1e-16, "kT = 3 eV": 2.7e-15, "kT = 5 eV": 1.8e-14, "kT = 10 eV": 8.7e-14}, "agreement": "Its first level, at 10.88 eV, is 3% above ωB97M-V's vertical ionisation energy without its spin–orbit shift. Its peak is 7% above that on Hartree–Fock's levels, and its rate at kT = 3 eV is 12% above theirs."}, "in_ωB97M-V": {"dipole_moment_D": 0.0, "mean_polarisability_Å³": 10.8}, "atoms_in_ωB97X-D3(BJ)_Å": "Co 0.000 0.000 0.000; Br -1.104 -1.870 -0.493; Br 1.105 1.870 0.492", "run_times": ["ωB97X-D3(BJ) relaxations of a neutral species, with its vibrations, and its single points in four functionals and with spin–orbit coupling, and its ions at that structure, its Hartree–Fock orbitals and its dipole in small fields, in PySCF (3 atoms): 697 s on 4 vCPUs (AMD EPYC).", "ωB97X-D3(BJ) single points of a neutral and its cation, with the neutral's Hartree–Fock orbitals and G0W0 levels, in PySCF (3 atoms): 157 s on 4 vCPUs (AMD EPYC)."]}